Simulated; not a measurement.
{"formula": "C16H16CuN4O8", "space_group": "P-1", "property": "electric field gradients and quadrupole couplings", "method": {"name": "r²SCAN+rVV10", "program": "dft", "known_error": "In our tests on 74 crystals, none a known magnet or with a U, 83 quadrupole couplings lay typically 10% from the measured ones, but small ones can be far off, and in four salts with nearly degenerate d orbitals Fe's Mössbauer splittings were mostly 1.6 to 3 times too large."}, "notes": ["The gradients are for atoms at rest. Vzz is the tensor's principal value of largest size. A coupling is the size of eQVzz/h, for the isotope's tabulated quadrupole moment Q (Stone, IAEA, INDC(NDS)-0833, 2021). A site's number counts its element's sites in the structure's order.", "The gradients are those of the magnetic state, whose order, uneven filling of the orbitals or slight distortion can give a site a gradient or an asymmetry that the structure's symmetry forbids. Where it makes a site's atoms differ, the largest is given. An NQR line leaves out the hyperfine field of that order, which would split it.", "Our tests had no ²H, and no ¹⁴N in a molecule. Where water or a CH₃, NH₃ or NH₄ group turns, a measured coupling is an average, and can be far smaller.", "The remaining notes are on the crystal's structure and ground state.", "r²SCAN binds monovalent Cu in oxides too weakly against divalent Cu and the metal, by about 0.1 eV for each Cu atom in our test against measurement. So it makes Cu₂O unstable against CuO and Cu, though the real one is stable.", "Without a U, the gap in r²SCAN+rVV10 of a compound with moments on an open d shell can be several times too narrow.", "r²SCAN+rVV10 can choose the wrong magnetic order, or give one to a crystal that really has none."], "caution": "Some of these results are doubtful; see the notes after them.", "structure": {"cell": {"a": 6.96, "b": 7.641, "c": 8.053, "alpha": 108.88, "beta": 90.78, "gamma": 93.39}, "sites": [["N", "2i", 0.0534, 0.1751, 0.8724], ["N", "2i", 0.3349, 0.46, 0.246], ["H", "2i", -0.0027, 0.2673, 0.4963], ["H", "2i", 0.0996, 0.9656, 0.3558], ["H", "2i", 0.2118, 0.5469, 0.6658], ["H", "2i", 0.3159, 0.5813, 0.9693], ["H", "2i", 0.3699, 0.8389, 0.8163], ["H", "2i", 0.3758, 0.4534, 0.3648], ["H", "2i", 0.385, 0.879, 0.023], ["H", "2i", 0.3776, 0.5793, 0.2187], ["Cu", "1a", 0, 0, 0], ["C", "2i", 0.0059, 0.8436, 0.2906], ["C", "2i", 0.0482, 0.287, 0.6293], ["C", "2i", 0.1672, 0.3243, 0.9639], ["C", "2i", 0.1663, 0.4412, 0.7228], ["C", "2i", 0.2186, 0.3249, 0.1439], ["C", "2i", 0.2265, 0.4605, 0.8934], ["C", "2i", 0.47, 0.8874, 0.544], ["C", "2i", 0.4786, 0.9131, 0.3707], ["O", "2i", 0.1477, 0.1949, 0.193], ["O", "2i", 0.3025, 0.8856, 0.9267], ["O", "2i", 0.433, 0.7515, 0.5952], ["O", "2i", 0.4496, 0.8069, 0.2162]], "relaxed_in": "r²SCAN+rVV10", "starting_structure": "a measured one from the Crystallography Open Database"}, "values": {"sites": {"N1": {"Vzz_1e21_V_per_m2": -6.18, "asymmetry": 0.15, "isotope": "14N", "quadrupole_coupling_size_MHz": 3.05, "highest_NQR_line_MHz": 2.41}, "N2": {"Vzz_1e21_V_per_m2": -5.24, "asymmetry": 0.47, "isotope": "14N", "quadrupole_coupling_size_MHz": 2.59, "highest_NQR_line_MHz": 2.25}, "H1": {"Vzz_1e21_V_per_m2": 2.81, "asymmetry": 0.07, "isotope": "2H", "quadrupole_coupling_size_MHz": 0.194, "highest_NQR_line_MHz": 0.149}, "H2": {"Vzz_1e21_V_per_m2": 2.79, "asymmetry": 0.06, "isotope": "2H", "quadrupole_coupling_size_MHz": 0.193, "highest_NQR_line_MHz": 0.147}, "H3": {"Vzz_1e21_V_per_m2": 2.74, "asymmetry": 0.04, "isotope": "2H", "quadrupole_coupling_size_MHz": 0.189, "highest_NQR_line_MHz": 0.144}, "H4": {"Vzz_1e21_V_per_m2": 2.79, "asymmetry": 0.06, "isotope": "2H", "quadrupole_coupling_size_MHz": 0.193, "highest_NQR_line_MHz": 0.148}, "H5": {"Vzz_1e21_V_per_m2": 3.36, "asymmetry": 0.12, "isotope": "2H", "quadrupole_coupling_size_MHz": 0.232, "highest_NQR_line_MHz": 0.181}, "H6": {"Vzz_1e21_V_per_m2": 3.52, "asymmetry": 0.14, "isotope": "2H", "quadrupole_coupling_size_MHz": 0.243, "highest_NQR_line_MHz": 0.191}, "H7": {"Vzz_1e21_V_per_m2": 3.67, "asymmetry": 0.12, "isotope": "2H", "quadrupole_coupling_size_MHz": 0.254, "highest_NQR_line_MHz": 0.198}, "H8": {"Vzz_1e21_V_per_m2": 2.65, "asymmetry": 0.2, "isotope": "2H", "quadrupole_coupling_size_MHz": 0.183, "highest_NQR_line_MHz": 0.146}, "Cu": {"Vzz_1e21_V_per_m2": -16.1, "asymmetry": 0.25, "Vzz_axis": "at 89° to its shortest bond (to N)", "isotope": "63Cu", "quadrupole_coupling_size_MHz": 85.7, "highest_NQR_line_MHz": 43.3}, "C1": {"Vzz_1e21_V_per_m2": 3.03, "asymmetry": 0.88}, "C2": {"Vzz_1e21_V_per_m2": 3.34, "asymmetry": 0.09}, "C3": {"Vzz_1e21_V_per_m2": -2.08, "asymmetry": 0.87}, "C4": {"Vzz_1e21_V_per_m2": 4.01, "asymmetry": 0.08}, "C5": {"Vzz_1e21_V_per_m2": 3.37, "asymmetry": 0.36}, "C6": {"Vzz_1e21_V_per_m2": 3.42, "asymmetry": 0.17}, "C7": {"Vzz_1e21_V_per_m2": 3.45, "asymmetry": 0.43}, "C8": {"Vzz_1e21_V_per_m2": 3.43, "asymmetry": 0.5}, "O1": {"Vzz_1e21_V_per_m2": 10.6, "asymmetry": 0.94, "isotope": "17O", "quadrupole_coupling_size_MHz": 6.53, "highest_NQR_line_MHz": 1.74}, "O2": {"Vzz_1e21_V_per_m2": -14.4, "asymmetry": 0.74, "isotope": "17O", "quadrupole_coupling_size_MHz": 8.89, "highest_NQR_line_MHz": 2.46}, "O3": {"Vzz_1e21_V_per_m2": -12.4, "asymmetry": 0.57, "isotope": "17O", "quadrupole_coupling_size_MHz": 7.7, "highest_NQR_line_MHz": 2.19}, "O4": {"Vzz_1e21_V_per_m2": -11.7, "asymmetry": 0.7, "isotope": "17O", "quadrupole_coupling_size_MHz": 7.27, "highest_NQR_line_MHz": 2.02}}}, "ground_state": {"method": "r²SCAN+rVV10", "program": "dft", "energy_above_hull_meV_per_atom": 219, "magnetic_order": "ferromagnetic", "kind_of_order_is_decided_in_this_method": false}, "notes_on_the_results": {"notes": ["By Löwdin's projections, Cu's d orbitals hold 9.27 electrons, and dxy + dx²−y² − (dxz + dyz)/2 − dz² is −0.61, with z along the axis of Vzz. These counts move charge from anions to cations, so they compare only between sites with like neighbours, and to about 0.03 electron. A positive imbalance makes Vzz more positive, but uneven p orbitals, which aren't counted, often outweigh it.", "Where the asymmetry is near 1, Vzz's sign and axis say little.", "The remaining notes are on the crystal's structure and ground state.", "The magnetic order is undecided, since the lowest states are too close to rank with confidence."]}, "run_times": {"this_property": ["r²SCAN+rVV10 single point with electric field gradients (45 atoms, 120 k-points, spin-polarised): 74 s on 16 vCPUs (AMD EPYC).", "r²SCAN+rVV10 single point (45 atoms, 120 k-points, spin-polarised): 94 s on 16 vCPUs (AMD EPYC).", "Together these used 45 vCPU-minutes."]}}